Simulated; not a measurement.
{"formula": "CaCd2P2", "space_group": "P-3m1", "property": "lattice thermal conductivity", "of": {"temperature_K": 600}, "method": {"name": "the phonons' Boltzmann equation with three-phonon, four-phonon and isotope scattering, and wave-like tunnelling between branches, on forces from r²SCAN", "program": "The DFT code, phono3py 4.13 and FourPhonon 1.3, with our own scripts for the force constants", "known_error": "In our tests near 300 K, some in PBEsol, crystals that were too anharmonic for this method or had imaginary modes came out at 0.3 to 4 times the measured value."}, "notes": ["Wavevectors q are in the reciprocal axes of the conventional cell.", "The remaining notes are on the crystal's structure and ground state.", "The gap in r²SCAN is typically 20 to 30% too narrow, by our tests."], "caution": "Some of these results are doubtful; see the notes after them.", "values": {"conductivity_W_per_m_K": null}, "structure": {"cell": {"a": 4.288, "c": 7.043}, "sites": [["Ca", "1a", 0, 0, 0], ["Cd", "2d", "1/3", "2/3", 0.3617], ["P", "2d", "1/3", "2/3", 0.7592]], "relaxed_in": "r²SCAN", "starting_structure": "a measured one from the Crystallography Open Database"}, "ground_state": {"method": "r²SCAN", "program": "dft", "energy_above_hull_meV_per_atom": 0, "magnetic_order": "none"}, "notes_on_the_results": {"notes": ["The conductivity isn't settled, since in displacements as large as thermal motion's at 600 K the cubic forces are 31.3% of the harmonic ones, and we trust force constants of the lattice at rest only up to 30%. Its phonons' widths are on average 5.5% of their frequencies. The fitted force constants give no imaginary phonon.", "The solution itself came to 1.64 W/(m K), as a mean over directions. That and the figures below may be far off, and count as no values. In our tests, crystals that were too anharmonic mostly came out at 0.4 to 0.9 times their measured conductivities, but CuI at 4 times. The force constants were fitted to the forces in 114 randomly displaced supercells, with Born charges found by perturbation theory with r²SCAN.", "By direction, the solution came to 1.78 W/(m K) in the plane of a and b, and 1.36 along c.", "The heat capacity is 1.82 MJ/(m³ K). In displacements as large as classical thermal motion's, the cubic forces are 31% of the harmonic ones. The strongest bonds set that figure, which says little of a loosely held atom. Over all the modes, most of which carry little heat, the phonons' widths are on average 5.5% of their frequencies. Four-phonon collisions make 17% of the scattering of those that carry the heat.", "Half of the heat is carried by phonons below 42 cm⁻¹, and nine tenths below 99, in a spectrum that reaches 309 and whose widest gap runs from 116 to 134. Half is carried by free paths of over 29 nm, in modes that hold 0.43% of the heat capacity. Half is carried by phonons that are faster than 2.6 km/s, and half by those that live longer than 9.3 ps. These medians follow whichever modes still carry the heat, so more scattering can raise them.", "By frequency, in steps of 20 cm⁻¹ from zero, the shares of the heat are 9, 40, 24, 12, 6, 1, 0, 2 and 2%, with 5% above 180. By branch, counted from the lowest at each wavevector, the first 6 carry 21, 28, 33, 4, 3 and 2%, and the other 9 together 8%.", "These are the 8 modes with the largest shares of the heat on this mesh of 2,601 wavevectors, each with its number of equivalent wavevectors, its frequency, speed and lifetime, and their joint share: branch 3 at q = (1/17, 0, 0), ×6, 26 cm⁻¹, 4.9 km/s, 41 ps, 9.6%; branch 2 at q = (1/17, 0, 0), ×6, 15 cm⁻¹, 2.8 km/s, 64 ps, 5.0%; branch 3 at q = (0, 0, 1/9), ×2, 23 cm⁻¹, 4.3 km/s, 48 ps, 3.4%; branch 3 at q = (0, 1/17, 1/9), ×6, 34 cm⁻¹, 4.5 km/s, 16 ps, 3.0%; branch 2 at q = (1/17, 0, 1/9), ×6, 21 cm⁻¹, 2.6 km/s, 49 ps, 2.9%; branch 1 at q = (1/17, 0, 1/9), ×6, 21 cm⁻¹, 2.6 km/s, 43 ps, 2.7%; branch 1 at q = (0, 1/17, 1/9), ×6, 20 cm⁻¹, 2.6 km/s, 38 ps, 2.3%; branch 1 at q = (1/17, 0, 0), ×6, 14 cm⁻¹, 2.6 km/s, 30 ps, 2.1%. The modes nearest Γ also stand for the longer waves that the mesh misses, so their shares, and those of the lowest frequencies, depend on the mesh. The four-phonon rates are sampled at random, so the lifetime and share of a mode that is scattered mostly that way can be far off.", "It would be 21% higher without four-phonon scattering, 1% higher with one isotope of each element, and 1% lower by relaxation times, which treat every collision as resisting the flow. Tunnelling between modes gives 8% of it, or 0.13 W/(m K), which is left out of the shares of the heat above. Our own correction for the longest sound waves, which phono3py's mesh samples poorly, gives 13% of the conductivity. In grains of 100 nm, whose walls scatter every phonon, it is 1.17 W/(m K), or 71% as much. Of the heat in those grains, tunnelling aside, half is carried below 51 cm⁻¹ and nine tenths below 155, and the lowest three branches carry 75%. With the bulk crystal's tunnelling, the conductivity within such a grain is 1.29 W/(m K) along a, 1.29 along b and 0.95 along c. Tunnelling isn't calculated again for the mean values without four-phonon scattering, with one isotope of each element and in grains, but is held at 0.13 W/(m K).", "By the fitted force constants, the lowest optical mode at Γ is 77 cm⁻¹, moving the atoms mostly perpendicular to c, with 86% of its kinetic energy on Cd and 14% on P; and the lowest mode of the waves that double the cell, at A, is 53 cm⁻¹, moving the atoms mostly perpendicular to c, with 65% of its kinetic energy on Cd, 18% on P and 17% on Ca.", "At 600 K its phonons are strongly damped. Heat then also shifts their frequencies, which is left out, and can change the value by a third or more.", "A separate calculation of its harmonic spectrum, by frozen waves, found no imaginary mode at its own wavevectors."]}, "run_times": {"this_property": ["Drawing of randomly displaced supercells: 1 s on 4 vCPUs (Intel Xeon).", "r²SCAN single point, 106 runs: from 11 s (20 atoms, 2×2×2 k-mesh) to 39 s (30 atoms, 12 k-points) on 4 vCPUs (AMD EPYC), summing to 42 min.", "r²SCAN single point, 12 runs (30 atoms): from 10 s (16 k-points) to 23 s (3×3×3 k-mesh) on 16 vCPUs (AMD EPYC), summing to 3.2 min.", "r²SCAN DFPT permittivity and Born charges with their ground state (5 atoms, 243 k-points, further k-points of its own for the field's response): 20 s on 16 vCPUs (AMD EPYC).", "phono3py and FourPhonon, phonon Boltzmann transport with three-phonon scattering and randomly sampled four-phonon processes, after a fit of force constants to given forces (5 atoms, 2,601 three-phonon q-points): 3.0 min on 16 vCPUs (Intel Xeon).", "Together these used 4.5 vCPU-hours."]}}